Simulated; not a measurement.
{"property": "core-level binding energies and their shifts (XPS)", "surface": "α-cristobalite SiO₂(101) with 4.9 single silanols per nm²", "species": "Ti(OEt)4 (tetraethoxotitanium), adsorbed whole. Its Ti is bonded to 1 O of the surface. It accepts 2 hydrogen bonds.", "structure_from": "r²SCAN+rVV10 in our DFT code relaxed it, after a search with a learned potential. It's the lowest structure found in which the adsorbate stays whole, and its reactions, which may lead lower, weren't searched for. In that functional it lies at -1.42 eV from the clean slab and the free adsorbate.", "series": ["Core levels after adsorption of compounds of Ti on α-cristobalite SiO₂(101) with 4.9 single silanols per nm², changing the ligands", "Core levels after adsorption of the compounds M(OEt)4 on α-cristobalite SiO₂(101) with 4.9 single silanols per nm², changing the central atom M", "Core levels after adsorption of Ti(OEt)4 on the metals, nitrides and oxides that meet in selective deposition, changing the surface"], "slab": "The slab was cut from the bulk crystal, with two sheets of tetrahedra. Its lowest layers are held at the bulk's places, and their cut bonds are capped with H. Its top was annealed with the learned potential PET-MAD-S 1.6, and r²SCAN+rVV10 then chose among several forms. Here its cell has 68 O, 32 Si, 36 H, Ti and 8 C in all, on 1.63 nm², which makes 0.61 of the added species per nm².", "definition": "A binding energy is the energy that takes one electron out of that atom's core shell, with the other electrons relaxed and the nuclei held, as in the main line of an X-ray photoelectron spectrum (XPS). It counts from the clean face's vacuum level, with the substrate's own lines held where they are on the clean face, as spectra are aligned in practice. A measured spectrum counts from the sample's Fermi level, and so lies several eV lower, so it's the distances between the lines here, the substrate's included, that compare with one. A shift is this line less the other, so that a positive one is a higher binding energy. Its initial-state part is the change in the depth of the shell's Kohn–Sham level without a hole, and its final-state part is the rest, which is negative where the hole is better screened. Satellites, multiplets and vibrations are left out.", "method": "Plane-wave PAW DFT in VASP 6.6.1, in r²SCAN, HSE06 and PBEsol, all on that one structure, with a cutoff of 450 eV, real-space projectors, Gaussian smearing of 0.05 eV, the Γ point, and the Coulomb kernel cut off across the vacuum. The PAW files are O, Si_GW, H, Ti_sv and C. Each energy is the difference of two self-consistent total energies, with and without the hole (ΔSCF). The hole is spherical and has no spin, and the rest of the core is frozen. The runs have no spin. The electron leaves the slab. Our own classical correction turns the thin slab, with a hole in every cell, into a thick solid with one hole. It treats the hole as a charge in a layered dielectric (after Komsa and Pasquarello, Phys. Rev. Lett. 110, 095505, 2013), whose permittivity is the slab's own answer to a field in r²SCAN. With a hole the bands' fillings are held, with few or no empty bands, so VASP's warnings of too few bands and of their order are expected. The energy is minimised until a step gains under 3 meV, or for at most 16 steps (twice, if those still gain over 30), in PBEsol from the ground state's orbitals, and then in each other functional from the last one's. That aims at the state which grows out of the ground state, though where the hole pulls an empty level down, electrons can drift into it. Charges are Bader's, from critic2, and count the hole's own. They're only a rough guide to a shift, since a hole makes its atom's basin swell, and the border between two atoms of one element moves easily. So a species' gain of Bader electrons overstates what the hole draws from the slab, most of all where its atom is bonded to the surface. A bond here is a distance within about 0.4 Å of the sum of two covalent radii.", "scale": "The calculation gives only differences, so each functional is made to match one measured line of each element, which no shift depends on: Ti 2p3/2 at 453.8 eV from the Fermi level in titanium (as given by the X-Ray Data Booklet), with HSE06 made to match r²SCAN on TiCl4 gas instead; O 1s at 539.9 eV in H2O gas (as given by Ozaki et al., 2016); C 1s at 290.84 eV in CH4 gas (as given by Wang and Chong, 2025); Si 2p3/2 at 107.1 eV in SiH4 gas (our estimate from the 107.3 eV that Ozaki et al., 2016 give for Si 2p, which we take for the doublet's centre). ", "known_errors": "Our lab check was on OH, water and small molecules on oxides, half of them on TiO₂. r²SCAN missed 14 measured shifts between two lines of one element in one sample by 0.30 eV on average, or 11% of their mean size (HSE06 by 0.31 eV and PBEsol by 0.29 eV), and by 1.1 at most, and had the right sign in 14 of the 14 of 0.2 eV or more. It missed 4 distances between lines of unlike elements by 0.34 eV on average, or 0.16% (HSE06 by 0.26 eV and PBEsol by 0.53 eV), and by 0.5 at most. That met our own marks. It had no case like this one, with such a species on this sort of substrate, so these values' errors may be larger. A transition metal's own line in a compound is less sure: r²SCAN missed 6 measured shifts of Ti, Cr, Fe and Co between gases by 0.45 eV on average, or 18% (HSE06 by 0.30 eV). The scale of Ti is set in a metallic crystal, and carries over to other materials less well. On such scales r²SCAN's binding energies of gases were off from measurements by -0.1 to +0.1 eV for Sn, -1.2 to -0.3 eV for Ti, -1.1 to -0.3 eV for Cr, +0.3 to +0.4 eV for Fe and +0.2 to +0.9 eV for Co (at most 0.3%), and no other element was tested. A distance between such a line and another element's has that error too, and shifts between like compounds should be surer. On the molecules by which we chose the PAW files, r²SCAN's shifts differed on average from those of all-electron PySCF, whose whole core relaxes, by 0.09 eV for Ti (3%; 3 molecules; 0.10 eV in the final-state part alone), 0.03 eV for O (2%; 8 molecules; 0.05 eV in the final-state part alone), 0.05 eV for C (1%; 10 molecules; 0.03 eV in the final-state part alone) and 0.18 eV for Si (7%; 6 molecules; 0.11 eV in the final-state part alone). In tests on a few insulators and semiconductors, a line moved by 0.03 eV on average and 0.16 at most with the holes twice as far apart, at the same coverage (21 holes, in PBEsol); by 0.03 eV on average and 0.10 at most with a thicker slab (9 holes, in PBEsol); by 0.01 eV on average and 0.08 at most with a finer k-mesh (15 holes, in PBEsol); by 0.03 eV on average and 0.13 at most with a cutoff of 600 eV and exact projectors (9 holes, in r²SCAN). Between our thin slabs of one compound, the distance of the substrate's own lines from each other varies by up to about 0.4 eV (0.7 in SrTiO₃). No shift of a surface species from a free molecule was checked against measurements, and such a one also has the error of the face's vacuum level. The lines are for this coverage, and include the field of the species in the other cells. In three PBEsol tests outside metals, a quarter of the coverage moved a line by 0.14 to 0.37 eV, or 14 to 27% of the species' change to the vacuum level. A line also depends on its structure: bonds 0.02 Å shorter moved one molecule's Hf 4f by 0.22 eV.", "substrate": {"about": "Its own lines are of a hole on one atom near the clean slab's middle, which is only 4 Å under its outermost atoms, moved by their initial-state shifts to the mean of that element's atoms there.", "binding_energy_eV": {"Si 2p3/2": {"r²SCAN": 108.64, "HSE06": 108.69, "PBEsol": 108.4}, "O 1s": {"r²SCAN": 537.97, "HSE06": 537.95, "PBEsol": 537.94}}, "electronic_permittivity_in_the_slab's_middle_in_r²SCAN": 2.2, "change_of_the_vacuum_level_from_the_clean_face's_in_r²SCAN_eV": -0.25}, "lines": [{"line": "Ti 2p3/2", "atom": "Ti1", "which_is": "Ti in Ti(OEt)4, bonded to 4 O, and to O of the surface", "atoms_like_it_with_itself": 1, "bond_lengths_ang": {"O": [1.79, 1.8, 1.85, 1.89], "surface O": [2.43]}, "height_over_the_clean_face's_outermost_heavy_atom_ang": 2.1, "binding_energy_eV": {"r²SCAN": 462.6, "HSE06": 462.78, "PBEsol": 462.24}, "shifts": [{"from": "free Ti(OEt)4's Ti bonded to 4 O", "eV": {"r²SCAN": 0.15, "HSE06": 0.15, "PBEsol": 0.12}, "initial-state_part_in_r²SCAN_eV": 0.81, "final-state_part_in_r²SCAN_eV": -0.66}], "in_r²SCAN": {"bader_charge_without_and_with_the_hole_e": [2.23, 2.02], "species'_gain_of_bader_electrons_with_the_hole": 0.1, "correction_for_the_hole's_images_already_included_eV": 2.28}}, {"line": "O 1s", "atom": "O2", "which_is": "O in Ti(OEt)4, bonded to C and Ti", "atoms_like_it_with_itself": 4, "bond_lengths_ang": {"C": [1.41], "Ti": [1.79]}, "height_over_the_clean_face's_outermost_heavy_atom_ang": 2.8, "binding_energy_eV": {"r²SCAN": 536.62, "HSE06": 536.62, "PBEsol": 536.71}, "shifts": [{"from": "the substrate's own line", "eV": {"r²SCAN": -1.36, "HSE06": -1.33, "PBEsol": -1.23}, "initial-state_part_in_r²SCAN_eV": -0.54, "final-state_part_in_r²SCAN_eV": -0.82}, {"from": "free Ti(OEt)4's O bonded to C and Ti", "eV": {"r²SCAN": 0.06, "HSE06": 0.05, "PBEsol": 0.05}, "initial-state_part_in_r²SCAN_eV": 0.65, "final-state_part_in_r²SCAN_eV": -0.59}], "in_r²SCAN": {"bader_charge_without_and_with_the_hole_e": [-1.14, -0.68], "species'_gain_of_bader_electrons_with_the_hole": 0.06, "range_of_the_like_atoms'_initial-state_shifts_from_this_one_eV": [-0.14, 0.08], "correction_for_the_hole's_images_already_included_eV": 2.29}}, {"line": "C 1s", "atom": "C3", "which_is": "C in Ti(OEt)4, bonded to 2 H, O and C", "atoms_like_it_with_itself": 4, "bond_lengths_ang": {"H": [1.09, 1.1], "O": [1.43], "C": [1.51]}, "height_over_the_clean_face's_outermost_heavy_atom_ang": 1.0, "binding_energy_eV": {"r²SCAN": 291.44, "HSE06": 291.49, "PBEsol": 291.39}, "shifts": [{"from": "free Ti(OEt)4's C bonded to 2 H, O and C", "eV": {"r²SCAN": -0.38, "HSE06": -0.39, "PBEsol": -0.42}, "initial-state_part_in_r²SCAN_eV": 0.35, "final-state_part_in_r²SCAN_eV": -0.73}], "in_r²SCAN": {"bader_charge_without_and_with_the_hole_e": [0.46, -0.59], "species'_gain_of_bader_electrons_with_the_hole": 0.06, "range_of_the_like_atoms'_initial-state_shifts_from_this_one_eV": [-0.04, 0.05], "correction_for_the_hole's_images_already_included_eV": 2.19}}, {"line": "C 1s", "atom": "C4", "which_is": "C in Ti(OEt)4, bonded to 3 H and C", "atoms_like_it_with_itself": 4, "bond_lengths_ang": {"H": [1.09, 1.09, 1.09], "C": [1.51]}, "height_over_the_clean_face's_outermost_heavy_atom_ang": 1.6, "binding_energy_eV": {"r²SCAN": 290.02, "HSE06": 290.04, "PBEsol": 289.99}, "shifts": [{"from": "free Ti(OEt)4's C bonded to 3 H and C", "eV": {"r²SCAN": -0.36, "HSE06": -0.37, "PBEsol": -0.4}, "initial-state_part_in_r²SCAN_eV": 0.23, "final-state_part_in_r²SCAN_eV": -0.59}], "in_r²SCAN": {"bader_charge_without_and_with_the_hole_e": [0.09, -1.09], "species'_gain_of_bader_electrons_with_the_hole": 0.05, "range_of_the_like_atoms'_initial-state_shifts_from_this_one_eV": [-0.04, 0.05], "correction_for_the_hole's_images_already_included_eV": 2.22}}, {"line": "O 1s", "atom": "O5", "which_is": "surface O bonded to H and Si, and to Ti of the species", "atoms_like_it_with_itself": 1, "bond_lengths_ang": {"H": [0.97], "Si": [1.64], "species Ti": [2.43]}, "height_over_the_clean_face's_outermost_heavy_atom_ang": 0.1, "binding_energy_eV": {"r²SCAN": 538.55, "HSE06": 538.56, "PBEsol": 538.46}, "shifts": [{"from": "the substrate's own line", "eV": {"r²SCAN": 0.57, "HSE06": 0.61, "PBEsol": 0.51}, "initial-state_part_in_r²SCAN_eV": 0.45, "final-state_part_in_r²SCAN_eV": 0.12}], "in_r²SCAN": {"bader_charge_without_and_with_the_hole_e": [-1.49, null], "correction_for_the_hole's_images_already_included_eV": 2.11}}], "agreement_of_the_functionals": {"shifts_whose_sign_they_agree_on": 5, "shifts_whose_sign_they_disagree_on": 0, "other_shifts_within_0.1_eV_of_zero_in_one_or_more": 1, "their_mean_span": "0.06 eV, or 12% of the shifts' mean size"}, "clean_face's_top_atoms'_binding_energies_in_r²SCAN_eV": ["O bonded to H and Si, 0.3 Å deep: 538.52", "O bonded to 2 Si, 1.3 Å deep: 538.13", "O bonded to 2 Si, 1.9 Å deep: 538.04", "O bonded to 2 Si, 2.9 Å deep: 537.98"], "structure": {"about": "In Å, with z along the outward normal. The atoms with lines are numbered, and the rest of the species and the slab's nearest atoms follow.", "cell_ang": [[12.857, 0.0, 0.0], [-2.052, 12.692, 0.0], [0.0, 0.0, 23.0]], "atoms": ["Ti1 0.00 0.00 0.00", "O2 1.64 -0.20 0.68", "C3 0.61 2.64 -1.14", "C4 -1.83 -3.79 -0.54", "O5 1.11 -0.64 -2.06", "C -1.27 -2.65 0.27", "O -0.79 -1.61 -0.60", "H -2.69 -3.47 -1.14", "H -1.07 -4.19 -1.21", "H -2.16 -4.60 0.12", "H -2.03 -2.23 0.94", "H -0.43 -2.99 0.89", "C 3.90 -0.01 -0.17", "C 2.85 -0.90 0.46", "H 4.83 -0.57 -0.31", "H 4.10 0.85 0.46", "H 3.57 0.34 -1.15", "H 2.66 -1.77 -0.19", "H 3.20 -1.28 1.43", "C -3.41 0.51 0.90", "C -2.20 1.12 1.58", "O -1.05 0.32 1.43", "H -3.65 -0.47 1.33", "H -3.24 0.38 -0.17", "H -4.28 1.15 1.03", "H -2.00 2.12 1.15", "H -2.39 1.25 2.65", "C 0.23 3.87 -0.35", "O -0.32 1.57 -0.92", "H -0.78 4.20 -0.61", "H 0.92 4.68 -0.58", "H 0.26 3.67 0.72", "H 0.61 2.86 -2.21", "H 1.62 2.30 -0.87", "H 0.76 -1.54 -2.04", "Si 1.26 0.06 -3.53", "H -1.92 -1.26 -1.76", "H -1.92 2.14 -1.59", "O 1.31 4.41 -4.15", "O 2.52 1.07 -3.44", "O -1.21 4.27 -3.44", "O -2.58 -0.95 -2.43", "O 1.46 -1.08 -4.65", "O -0.07 0.89 -3.89", "O 1.35 -4.05 -2.44", "O -2.69 2.59 -2.01", "O 3.07 5.46 -2.43", "O -2.89 -5.32 -3.44", "H 2.25 -3.99 -2.11", "O -1.74 -2.95 -4.00", "O -0.38 -5.13 -4.15", "H -5.16 2.09 -2.03", "Si -0.16 5.03 -4.40", "Si -1.85 -4.51 -4.39", "Si -2.62 -1.60 -3.90", "Si -2.46 3.24 -3.47", "Si 2.86 4.78 -3.90", "O 4.59 -3.84 -2.09"]}, "run_times": ["the ground state of a slab in VASP, in PBEsol and then r²SCAN and then HSE06, with its answer to a field (145 atoms): 1,613 s on 16 vCPUs (AMD EPYC).", "a core hole of a slab in VASP, in PBEsol and then r²SCAN and then HSE06, 5 runs (145 atoms): 842 to 1,098 s each on 16 vCPUs (AMD EPYC)."]}